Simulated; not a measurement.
{"formula": "GeO2", "space_group": "P4_2/mnm", "property": "point defect", "of": {"defect": "Cl on O's site"}, "method": {"name": "HSE06 supercell at one k-point, with the atoms held where r²SCAN left them after a search in PBEsol, and corrected for its size", "program": "VASP 6.6.1, with our DFT code for the band gap and the permittivities, and pydefect 0.10.1 for the correction", "known_error": "Twenty donors' levels were 0.13 eV from measured ones on average, but the eight deeper than 0.1 eV were 0.3 off and the worst 1.2."}, "notes": ["Charges from +1 to −1 were calculated, in a supercell of 96 atoms whose images lie 10.5 Å apart. There, at one mean-value k-point, away from Γ, VASP relaxed eight defect structures with PBEsol, and then, with r²SCAN, the best at each charge that the defect held. A relaxation stops, often at its first step in the second functional, once it is predicted to gain under 4 meV more in the first or 8 meV in the second, and that gain is counted. One that runs out of steps may have up to 50 meV left. The size correction (after Kumagai and Oba) uses a static permittivity of 10.4 to 14.1 by axis.", "Only the nearest neighbours are listed, so longer bonds may be left out.", "The remaining notes are on the crystal's structure and ground state.", "The gap in r²SCAN is typically 20 to 30% too narrow, by our tests."], "caution": "Some of these results are doubtful; see the notes after them.", "values": {"host_band_gap_eV": 3.73, "stable_charges": [1, 0], "transition_levels": [{"charges": "+1/0", "above_valence_band_eV": 3.71, "below_conduction_band_eV": 0.02, "kind": "shallow donor"}]}, "structure": {"cell": {"a": 4.411, "c": 2.87}, "sites": [["Ge", "2a", 0, 0, 0], ["O", "4f", 0.306, 0.306, 0]], "relaxed_in": "r²SCAN", "starting_structure": "a calculated one from the Materials Project"}, "ground_state": {"method": "r²SCAN", "program": "our DFT code", "energy_above_hull_meV_per_atom": 0, "magnetic_order": "none"}, "notes_on_the_results": {"notes": ["VASP then ran HSE06 on two of the defect's structures and on the perfect cell, with the atoms held. Those are the states that were stable in r²SCAN or might become so, and the hybrid hasn't tested any other charge. The valence-band top is the perfect cell's highest level, moved by r²SCAN's step from its k-point to the true top, and the gap of 3.7 eV is HSE06's by our DFT code.", "As the Fermi level rises through the gap, the defect's charge goes from +1 to 0. (+1/0) is shallow: no deeper state of its electron was found, and a hydrogen-like model with a calculated band mass of 0.27 free-electron masses binds it by roughly 0.022 eV. No negative state was found to be stable in the gap.", "Counting from the valence-band top, the study from r²SCAN's energies, in the same gap, has (+1/0) shallow, about 0.022 eV from the conduction-band bottom by a hydrogen-like model.", "At a charge of +1, it has 3 Ge at 2.17 Å and 1 O at 2.56 Å, where O had 3 Ge at 1.88 to 1.91 Å and 1 O at 2.42 Å.", "In HSE06 some of the charge is in a band at a charge of 0, so that state is left out.", "At a charge of −1 the extra electrons spread widely from each of the search's usual starting structures that settled in PBEsol, whose conduction band lies too low. So four distorted starting structures were relaxed again at a k-point where that band lies 0.81 eV higher. None gave a settled structure with those electrons localised in the gap. A DX centre isn't ruled out.", "These further numbers aren't settled. A state at a charge of 0 isn't counted, since some of the charge is in a band. If it is counted, then by HSE06's own states, at +1 and 0, (+1/0) lies 0.77 eV inside the conduction band. The energy of so spread an electron depends on the cell. At its one k-point, the perfect crystal's lowest empty level lies 1.05 eV above the conduction-band bottom, and the electron gains up to 0.15 eV by exchange with itself.", "A shallow level's depth isn't the hybrid's own, since the model takes its mass and permittivity from the study in r²SCAN. HSE06 often makes so wide a gap too narrow, by a few tenths of an eV or, in the widest, by over 2 eV, so levels may lie further from one edge or both than is given, and one just inside the true gap may be missed.", "The remaining notes are on the crystal's structure and ground state.", "The crystal's relaxation began in space group Pnnm with 6 atoms in the primitive cell, and ended within 0.03 Å of the higher symmetry of space group P4_2/mnm."]}, "run_times": {"this_property": ["Our DFT code, r²SCAN single point (6 atoms, 160 k-points): 4 s on 4 vCPUs (AMD EPYC).", "Our DFT code, HSE06 single point (6 atoms, 200 k-points): 8 s on 16 vCPUs (AMD EPYC).", "Our DFT code, r²SCAN single point with band energies (6 atoms, 490 k-points, bands at 4 k-points): 6 s on 4 vCPUs (AMD EPYC).", "Our DFT code, r²SCAN DFPT Γ-point phonons, permittivity and Born charges with their ground state (6 atoms, 250 k-points, further k-points of its own for the field's response): 23 s on 4 vCPUs (AMD EPYC).", "pydefect, finite-size charge corrections, 10 runs: 2 to 3 s each on 4 vCPUs (AMD EPYC), summing to 25 s.", "Its runs, timed or not, include those on the perfect crystal, and the semilocal search for the defect's structures."]}}